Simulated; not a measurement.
{"formula": "CdSnF6", "space_group": "R-3", "property": "point defect", "of": {"defect": "Fe on Sn's site"}, "method": {"name": "r²SCAN supercell at one k-point, searched from several starting structures in PBEsol, corrected for its size, and set against HSE06's band edges", "program": "VASP 6.6.1, with our DFT code for the band edges and the permittivity, and pydefect 0.10.1 for the correction", "known_error": "Twenty-nine levels of Ti to Cu, nearly all in tetrahedral semiconductors, were 0.2 eV from measured ones on average, but both in gaps of over 3.5 eV were 0.8 too high; formation energies were 0.5 eV off for Schottky and Frenkel pairs, nearly all in halides, and a like calculation of neutral oxygen vacancies was 0.8 eV off."}, "notes": ["Charges from +2 to −4 were calculated, in a supercell of 48 atoms whose images lie 9.5 Å apart. There, at one mean-value k-point, away from Γ, VASP relaxed 36 defect structures with PBEsol, and then, with r²SCAN, the best at each charge that the defect held. A relaxation stops, often at its first step in the second functional, once it is predicted to gain under 4 meV more in the first or 8 meV in the second, and that gain is counted. One that runs out of steps may have up to 50 meV left. The size correction (after Kumagai and Oba) uses a static permittivity of 5.4 to 6.0 by axis.", "Only the nearest neighbours are listed, so longer bonds may be left out.", "The remaining notes are on the crystal's structure and ground state.", "The gap of a halide in r²SCAN is typically 25 to 35% too narrow, by our tests."], "caution": "Some of these results are doubtful; see the notes after them.", "values": {"stable_charges": null, "transition_levels": null, "formation_energy_with_fermi_level_at_valence_band_top_eV": null, "formation_energy_with_fermi_level_in_mid_gap_eV": null}, "structure": {"cell": {"a": 5.287, "c": 14.849}, "sites": [["Cd", "3a", 0, 0, 0], ["Sn", "3b", 0, 0, 0.5], ["F", "18f", 0.0158, 0.3109, 0.5775]], "relaxed_in": "r²SCAN", "starting_structure": "a calculated one from the Materials Project"}, "ground_state": {"method": "r²SCAN", "program": "our DFT code", "energy_above_hull_meV_per_atom": 0, "magnetic_order": "none"}, "notes_on_the_results": {"notes": ["The band edges are HSE06's, by our DFT code, 6.3 eV apart. Aligned by the mean electrostatic potential, HSE06's valence-band top lies 1.00 eV below r²SCAN's, and its conduction-band bottom 0.38 eV above r²SCAN's, whose gap is 4.87 eV with the supercell's settings. These values leave out spin–orbit coupling, which hardly changes the ground state's gap. Unless it is said below, a deep level stays put while those edges move, so its depth changes by that edge's shift.", "The defect's levels aren't settled, since at a charge of −2 and −4 a run didn't finish or didn't settle.", "The study goes on without counting those runs of the defect, so none of the numbers below is settled. That leaves no calculated state at a charge of −2, though one there may be stable. It may lie far lower, so any formation energy below may be far too high, and any charge beyond those that were calculated is a guess. As the Fermi level rises through the gap, the defect's charge goes from +1 to 0, then −1. (+1/0) lies 2.23 eV above the valence-band top and 4.03 eV below the conduction-band bottom. (0/−1) lies 3.18 eV above the valence-band top and 3.07 eV below the conduction-band bottom.", "At a charge of −1, with five unpaired electrons and 87% of the atoms' spin on one Fe, it has 6 F at 1.94 Å, where Sn had 6 F at 1.97 Å. At a charge of 0, with four unpaired electrons and 88% of the atoms' spin on one Fe, it has 6 F at 1.79 to 1.92 Å, where Sn had 6 F at 1.97 Å. At a charge of +1, with three unpaired electrons and 86% of the atoms' spin on one Fe, it has 6 F at 1.77 Å, where Sn had 6 F at 1.97 Å.", "Formation energy, not settled: 0.91 eV with the Fermi level in mid-gap (−1.32 eV at the valence-band top and −2.16 eV at the conduction-band bottom), under the conditions of growth that favour the defect most, with chemical potentials, counted from the elements at 0 K, of −7.21 eV for Fe and −9.33 eV for Sn, in equilibrium with F₂ gas at 1000 K and 1 bar, solid CdF₂ from the Materials Project and solid FeF₃ from the Materials Project. Where the energy is below zero, the defect would form until it had moved the Fermi level.", "At a charge of −1 the defect can capture a hole from the valence-band top, which frees 3.18 eV. Its luminescence isn't settled, since its levels aren't, so these numbers are only for information. The atoms then move, by 3.8 amu^½ Å in mass-weighted distance, and give 1.27 eV to phonons, so the emission peaks at 1.92 eV. Of that relaxation, 0.53 eV is the correction for the cell's size, mostly for the ions' polarisation beyond it. The motion and its forces are only those within the cell. By the forces that set off that motion, the phonons' mean energy is 50 meV, and so the Huang–Rhys factor is 25. That makes the band 0.59 eV wide at half its height in the cold, and 0.68 eV at 300 K. The two states' parabolas cross 0.73 eV up, which is the classical barrier to capture without light. Any error in HSE06's gap passes into these energies.", "At a charge of 0 and −4 at least one starting structure didn't settle, or rearranged the whole cell, and is left out. Where Fe has a partly filled d or f shell, its levels are less sure, since r²SCAN misplaces such a shell."]}, "run_times": {"this_property": ["Our DFT code, r²SCAN single point (8 atoms, 98 k-points): 4 s on 4 vCPUs (AMD EPYC 9R45).", "Our DFT code, HSE06 single point with band energies (8 atoms, 50 k-points, bands at 1 k-point): 19 s on 16 vCPUs (AMD EPYC).", "Our DFT code, r²SCAN single point with band energies (8 atoms, 196 k-points, bands at 4 k-points): 7 s on 4 vCPUs (Intel Xeon).", "Our DFT code, r²SCAN DFPT Γ-point phonons, permittivity and Born charges with their ground state (8 atoms, 98 k-points, further k-points of its own for the field's response): 18 s on 16 vCPUs (AMD EPYC).", "pydefect, finite-size charge corrections, 36 runs: 2 to 3 s each on 4 vCPUs, summing to 80 s.", "Its runs, timed or not, include those on the perfect crystal, and any on an element, but not those behind its hull of competing phases."]}}